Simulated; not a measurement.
{"material": "amorphous La₃₉Ti₃₇Si₂₄ oxide", "family": "optical oxide films and glasses", "design": {"base": "La", "second": "Si", "second_percent": 24, "third": "Ti", "third_percent": 37, "fourth": null, "fourth_percent": 0}, "nominal_atomic_percent": {"La": 13.9, "O": 64.35, "Si": 8.56, "Ti": 13.19}, "method": "One cell of this glass, which learned potentials quenched from the melt and DFT then relaxed. One cell's values scatter about the glass's. Springs kept the hot anions from pairing. So fast a quench leaves more disorder than a real glass has, and the composition may really crystallise or unmix. VASP then calculated the cells in r²SCAN+rVV10 at one k-point, without spin. A cell counts as relaxed if no force is over 0.15 eV/Å. A learned potential proposes how the ions follow a strain or a field, and directions in which it slides are pinned. That can leave one cell's modulus a fifth too high. The moduli are Voigt's averages, an upper bound. Neighbours are counted within 1.32 times the cation's usual distance to its three nearest anions, and their means are over the cations. The mean bond length averages each kind of bond's median. The formation energy is from the elements' crystals and molecules, whose runs had their own cutoff and k-meshes, with no correction. The electrons' responses are plain r²SCAN's. The spectrum is of independent electrons on a finer mesh, with the empty bands raised by HSE06's shift. Tauc's line is fitted where α is 30,000 to 200,000 per cm, and no gap is given where it ends well below the cells' lowest transitions. The index is at 633 nm, from ε∞ in a finite field, with that spectrum's dispersion.", "check_against_measurements": {"summary": "Against measurements on dense films and bulk glasses of oxides and oxynitrides, this method's mean error, and its root-mean-square error in a change, were: density 1% low and 5% (45 cases); Young's modulus 18% low and 21% (29 cases); index 1% high and 3% (34 cases); dielectric constant κ 3% low and 37% (76 cases); Tauc gap 13% low and 23% (31 cases, and 1 with no value). Over amorphous materials of all sorts, they were 1% high and 2% for 50 bond lengths, and 1% high and 13% for 53 coordination numbers. No formation energy or thermal conductivity was compared.", "properties": {"density": {"bar": "met", "least_change_taken_as_resolved": "12%"}, "Young's modulus": {"bar": "missed, with an error in a change of 21% (23% among films), against a bar of 11% and 64% for predicting no change", "least_change_taken_as_resolved": "26%"}, "refractive index": {"bar": "missed, with an error in a change of 4.1% among films, against a bar of 3.5% and 19% for predicting no change", "least_change_taken_as_resolved": "7%"}, "dielectric constant κ": {"bar": "missed, with an error in a change of 37% (45% among films), against a bar of 15% and 90% for predicting no change", "least_change_taken_as_resolved": "57%"}, "Tauc gap": {"bar": "missed, with an error in a change of 23%, against a bar of 9% and 39% for predicting no change", "least_change_taken_as_resolved": "26%"}, "mean bond length": {"bar": "missed, with an error in a change of 2.7% among films, against a bar of 2% and 22% for predicting no change", "least_change_taken_as_resolved": "4%"}, "mean coordination number": {"bar": "missed, with an error in a change of 13% (15% among films), against a bar of 10% and 69% for predicting no change", "least_change_taken_as_resolved": "17%"}}}, "known_limit": "In the comparison with measurements, five of nine films with much La or Zr had a calculated κ of 1.6 to 1.8 times the measured one, though two of LaLuO₃ had a third too little. So a rise in κ that comes from adding either may not be real.", "atoms_in_the_cell": {"La": 14, "O": 65, "Si": 9, "Ti": 13}, "density_g_per_cm3": 4.69, "youngs_modulus_gpa": 95.187, "mean_coordination": 5.972, "mean_bond_length_angstrom": 2.169, "formation_energy_ev_per_atom": -3.451, "bulk_modulus_gpa": 83.084, "shear_modulus_gpa": 36.357, "failures": [], "structure_from_the_learned_potential": {"cubic_cell_side_angstrom": 11.113, "positions_angstrom": {"La": [[4.934, 1.994, 2.799], [0.134, 5.53, 10.622], [2.958, 0.354, 6.583], [6.196, 9.664, 8.636], [6.744, 6.232, 6.33], [8.946, 8.098, 1.731], [7.935, 3.569, 3.872], [6.517, 1.747, 6.836], [3.614, 10.345, 0.55], [3.545, 3.186, 9.941], [10.84, 1.923, 9.325], [5.988, 10.092, 4.591], [10.892, 6.073, 4.224], [3.231, 7.516, 4.476]], "O": [[7.919, 10.997, 7.54], [2.506, 8.774, 2.319], [9.021, 1.949, 2.181], [2.305, 0.358, 2.247], [4.402, 5.846, 2.856], [9.772, 9.248, 6.664], [5.257, 10.884, 6.669], [3.484, 2.214, 4.817], [6.809, 1.062, 0.715], [0.467, 2.388, 2.32], [2.219, 6.578, 0.781], [10.73, 10.547, 2.996], [1.939, 4.029, 0.529], [4.455, 5.1, 8.189], [4.276, 2.592, 7.592], [11.078, 8.088, 9.402], [3.292, 10.011, 4.598], [3.031, 3.324, 2.592], [1.988, 5.468, 3.496], [5.521, 4.158, 5.861], [8.668, 6.429, 7.855], [5.508, 8.005, 3.577], [4.382, 4.881, 0.373], [3.875, 1.698, 0.616], [8.936, 5.039, 5.49], [0.784, 3.395, 4.99], [6.573, 1.536, 4.481], [2.323, 6.949, 8.445], [1.862, 10.032, 8.148], [3.926, 8.686, 9.326], [7.237, 5.316, 10.249], [7.318, 8.509, 5.959], [10.105, 10.526, 9.054], [6.17, 3.184, 10.375], [1.118, 8.524, 4.464], [10.452, 3.215, 7.1], [0.114, 7.439, 1.813], [1.723, 8.985, 11.075], [1.503, 2.104, 7.217], [9.879, 9.521, 0.328], [9.861, 4.424, 2.669], [9.195, 6.782, 10.881], [10.268, 3.379, 0.237], [4.489, 7.46, 6.607], [9.326, 7.832, 4.317], [6.463, 3.731, 1.994], [5.32, 10.779, 2.289], [8.193, 1.946, 9.658], [1.5, 1.441, 10.731], [1.348, 4.083, 8.93], [2.879, 4.504, 6.162], [5.768, 0.815, 9.338], [0.171, 5.584, 6.683], [7.897, 10.313, 2.2], [6.133, 9.688, 0.098], [9.659, 4.399, 9.15], [8.374, 8.761, 9.388], [8.492, 10.353, 4.665], [6.601, 6.523, 1.49], [9.606, 1.689, 4.643], [6.21, 7.244, 8.749], [1.08, 0.409, 5.021], [6.866, 5.79, 3.984], [10.35, 0.741, 7.082], [7.58, 3.902, 7.635]], "Si": [[5.874, 6.542, 2.967], [9.47, 10.596, 7.528], [10.195, 3.048, 1.81], [4.314, 4.072, 6.909], [1.542, 7.989, 1.27], [6.705, 1.641, 10.332], [6.617, 10.65, 1.276], [9.921, 9.124, 9.914], [8.798, 8.917, 5.39]], "Ti": [[7.986, 6.918, 9.448], [4.159, 7.055, 8.321], [9.648, 4.909, 7.147], [9.286, 0.31, 3.258], [1.945, 1.932, 1.329], [2.916, 5.088, 1.719], [1.842, 8.615, 9.142], [1.196, 3.935, 7.147], [1.583, 10.134, 3.762], [7.947, 3.83, 9.354], [2.466, 3.611, 4.391], [6.152, 4.845, 0.633], [11.074, 1.716, 5.676]]}}, "structure_relaxed_by_dft": {"cubic_cell_side_angstrom": 11.097, "positions_angstrom": {"La": [[4.917, 1.98, 2.789], [0.139, 5.522, 10.614], [2.961, 0.37, 6.575], [6.184, 9.65, 8.621], [6.739, 6.225, 6.325], [8.935, 8.085, 1.754], [7.917, 3.557, 3.895], [6.518, 1.746, 6.855], [3.603, 10.327, 0.531], [3.545, 3.18, 9.923], [10.831, 1.921, 9.299], [5.978, 10.08, 4.593], [10.88, 6.055, 4.202], [3.229, 7.51, 4.465]], "O": [[7.909, 10.979, 7.548], [2.498, 8.767, 2.31], [8.992, 1.941, 2.179], [2.29, 0.353, 2.241], [4.394, 5.827, 2.874], [9.779, 9.245, 6.656], [5.25, 10.874, 6.666], [3.475, 2.208, 4.805], [6.8, 1.048, 0.723], [0.457, 2.381, 2.301], [2.226, 6.569, 0.767], [10.702, 10.529, 2.998], [1.923, 4.021, 0.532], [4.455, 5.086, 8.18], [4.265, 2.58, 7.579], [11.06, 8.067, 9.389], [3.292, 10.003, 4.595], [3.017, 3.316, 2.574], [1.987, 5.466, 3.485], [5.53, 4.142, 5.847], [8.654, 6.43, 7.847], [5.508, 7.994, 3.573], [4.366, 4.883, 0.371], [3.862, 1.688, 0.609], [8.929, 5.037, 5.482], [0.786, 3.403, 4.965], [6.57, 1.533, 4.482], [2.316, 6.924, 8.438], [1.862, 10.009, 8.115], [3.916, 8.674, 9.314], [7.241, 5.298, 10.248], [7.312, 8.497, 5.969], [10.111, 10.518, 9.049], [6.143, 3.179, 10.382], [1.122, 8.503, 4.448], [10.45, 3.232, 7.079], [0.113, 7.409, 1.805], [1.715, 8.968, 11.047], [1.497, 2.114, 7.197], [9.873, 9.506, 0.344], [9.837, 4.42, 2.657], [9.177, 6.772, 10.873], [10.23, 3.369, 0.219], [4.476, 7.438, 6.596], [9.32, 7.83, 4.31], [6.447, 3.718, 2.003], [5.293, 10.757, 2.288], [8.163, 1.937, 9.636], [1.514, 1.444, 10.689], [1.365, 4.092, 8.914], [2.886, 4.502, 6.148], [5.727, 0.812, 9.338], [0.187, 5.594, 6.66], [7.864, 10.262, 2.211], [6.116, 9.659, 0.092], [9.667, 4.407, 9.122], [8.37, 8.753, 9.375], [8.471, 10.346, 4.671], [6.579, 6.508, 1.479], [9.603, 1.692, 4.629], [6.196, 7.219, 8.747], [1.078, 0.411, 5.018], [6.879, 5.786, 3.979], [10.327, 0.767, 7.074], [7.575, 3.897, 7.635]], "Si": [[5.87, 6.526, 2.966], [9.468, 10.591, 7.524], [10.162, 3.039, 1.797], [4.317, 4.064, 6.894], [1.539, 7.975, 1.261], [6.679, 1.636, 10.326], [6.595, 10.618, 1.28], [9.914, 9.117, 9.909], [8.792, 8.91, 5.391]], "Ti": [[7.968, 6.917, 9.445], [4.153, 7.043, 8.319], [9.647, 4.929, 7.135], [9.26, 0.313, 3.264], [1.935, 1.924, 1.315], [2.921, 5.08, 1.704], [1.832, 8.59, 9.113], [1.201, 3.957, 7.137], [1.583, 10.128, 3.768], [7.962, 3.825, 9.354], [2.467, 3.614, 4.371], [6.144, 4.821, 0.631], [11.068, 1.734, 5.669]]}}, "run_times": ["melt and quench on the learned potential PET-MAD-S 1.6 (with VASP's single points, to correct its pressure), 6 runs (98 to 101 atoms): 5,763 to 11,976 s each on 4 vCPUs (AMD EPYC).", "r²SCAN+rVV10 relaxation in VASP, 6 runs (98 to 101 atoms): 455 to 1,362 s each on 16 vCPUs (AMD EPYC, Intel Xeon).", "r²SCAN response to a field in VASP, 4 runs (98 to 101 atoms): 2,800 to 3,387 s each on 16 vCPUs (AMD EPYC).", "r²SCAN+rVV10 force constants in VASP, 4 runs (98 to 101 atoms): 833 to 1,207 s each on 16 vCPUs (AMD EPYC).", "r²SCAN+rVV10 elastic constants in VASP, 6 runs (98 to 101 atoms): 1,222 to 4,411 s each on 16 vCPUs (AMD EPYC, Intel Xeon).", "HSE06 levels in VASP, 4 runs (98 to 101 atoms): 234 to 577 s each on 16 vCPUs (AMD EPYC).", "r²SCAN optical spectrum in VASP, 4 runs (98 to 101 atoms): 669 to 1,714 s each on 16 vCPUs (AMD EPYC, Intel Xeon)."]}